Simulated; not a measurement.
{"step": "SiH2Cl* → SiH2* + Cl*", "face": "tetragonal MoSi₂(112)", "about": "Part of a network of reactions for the thermal atomic layer deposition of MoSi2 on itself. The slab was cut from the crystal at rev-vdW-DF2's lattice (a = 3.215, c = 7.867 Å), and is 8.3 Å thick, with its lowest 57% of atoms held and Si outermost. In rev-vdW-DF2 it had the lowest surface energy of 19 endings of 9 low-index faces that aren't polar, each in its smallest cell, at chemical potentials midway between those of the film's equilibria with its two neighbouring solids. In rev-vdW-DF2's tests of this slab with Cl, CO and an adatom, a finer k-mesh than the energies' moved an energy of adsorption by up to 0.02 eV (1.8%), a wider cell (where the site was the same) by 0.03 eV (2.3%), and more held layers by 0.09 eV (7.4%), where the percentages are of those energies' mean size. Its outer atoms shift off their symmetric places, in patterns that lie within 0.02 eV a cell of one another. The film is taken to be this form of the crystal, though it may grow in another, or be amorphous.", "method": "Plane-wave PAW DFT in our DFT code. rev-vdW-DF2 made the structures and vibrations, from starts that learned potentials proposed, and r²SCAN+rVV10, optB88-vdW and RPBE are single points on those structures. optB88-vdW is close kin to rev-vdW-DF2, so their agreement shows little, and RPBE has no dispersion, so it binds large fragments too weakly. A star marks what is adsorbed. Each fragment is alone in its cell on a clean face, where a film that grows is crowded and rough. Energies are electronic, with no zero-point energy unless they say so. The slab is Mo24Si60, with its lowest 48 atoms held, in a cell of 1.24 nm² by 25 Å, with a dipole correction. Its k-mesh is 2×2 shifted for structures and 3×3 for energies, which are extrapolated from a Gaussian smearing of 0.2 eV. Each energy had a search for lower electronic states. rev-vdW-DF2's also tested for a magnet, and the other methods have spin only where it found one. Wavenumbers are with the slab held still, so by the reduced mass the stretch of a bond to one of its atoms is too low, by up to about half where that atom is much the lighter. Reactants and products are each at their lowest found, and apart, from runs that aren't among those timed here. Atoms count as bonded within 1.22 times the sum of their covalent radii plus 0.1 Å, and hollows of different stacking aren't told apart.", "search": "The learned potential PET-MAD began 18 scans and 40 guesses with the bonds half made, and refined the lowest, which it also tried at 24 other places. Another learned potential climbed from 32 copies of the lowest tops. DFT tried 2 of the lowest paths, and a lower one may exist. Moves between sites and conformers are taken to be faster than the step. One calculator jumped between all these structures, which is the likely cause of any warning on its trajectory's energy.", "known_errors": ["Against 15 barriers of small molecules on Ru, Rh, Ir and NiAl, derived from measurements (three are those of functionals that match molecular beams, one of them RPBE), the mean absolute error was 0.41 eV (46% of the mean size) in rev-vdW-DF2, 0.50 (55%) in r²SCAN+rVV10, 0.35 (39%) in optB88-vdW and 0.16 (18%) in RPBE. On average rev-vdW-DF2 put the 7 from the gas 0.56 eV (77%) too low, the 5 splittings on the surface 0.29 eV (31%) too low and the 3 recombinations 0.28 eV (22%) too high. In rev-vdW-DF2, 29 differences between them of over 0.2 eV (0.87 on average) were 58% off, and 86% had the right sign. So rev-vdW-DF2 missed our pass mark (0.2 eV and 25%, with differences under 50% off and 85% right in sign). RPBE met it. Trends between faces are barely tested. No measured case had a halogen, a precursor or a large ligand, or was on Mo or a silicide.", "A random 162 steps were searched again on PET-MAD alone, about three times as hard and from another seed. In rev-vdW-DF2 its top was over 0.1 eV lower (about 14% of a typical barrier) in 24, and that much higher in 11. Only 10 of the lower ones were converged saddles that lead to the products, and those were at most 0.5 eV lower.", "As a test of the program alone, VASP made r²SCAN+rVV10 single points on the same structures for 1099 steps of smaller fragments without spin. Its barriers differed from our DFT code's by a mean 0.004 eV (0.6% of their mean size), and by at most 0.03."], "outcome": "The top is a saddle that was converged on DFT's forces, with a negative curvature along its mode. DFT relaxations from its two sides gave the structures before and after it. Those could stop at 0.05 eV/Å, so either may be a shelf and no true minimum. The saddle's mode hardly changes the reacting Si–Cl distance, so it's mainly another motion, such as a turn, a slide or an approach to the slab.", "top_above_the_reactants_eV": {"r²SCAN+rVV10": 0.79, "optB88-vdW": 0.76, "RPBE": 0.85}, "reaction_energy_eV": {"rev-vdW-DF2": -0.46, "r²SCAN+rVV10": -0.54, "optB88-vdW": -0.38, "RPBE": -0.33, "range": "0.21 eV, 49% of their mean size (0.16 eV without RPBE)", "signs": "agree"}, "rates": {"about": "By transition-state theory, at kT/h over the highest in free energy of the top and the two sides, with no tunnelling, diffusion or count of equivalent paths. Where two fragments meet, a constant is per site, and is to be multiplied by both coverages. The adsorbate's atoms vibrate harmonically on a rigid slab, with imaginary modes and those under 50 cm⁻¹ raised to that, which understates the entropy of what is loosely bound.", "°C": [200, 300, 400], "forward": {"rev-vdW-DF2_zero_point_change_to_the_top_eV": -0.02, "rev-vdW-DF2_prefactor_over_the_top_at_300_°C_per_s": "1.1e+12", "log10_rate_constant_per_s": {"rev-vdW-DF2": [4.5, 5.8, 6.8], "r²SCAN+rVV10": [3.8, 5.2, 6.2], "optB88-vdW": [4.1, 5.5, 6.5], "RPBE": [3.2, 4.7, 5.8], "range": [1.3, 1.1, 1.0], "range_without_RPBE": [0.7, 0.6, 0.6]}}, "backward": {"rev-vdW-DF2_zero_point_change_to_the_top_eV": 0.01, "rev-vdW-DF2_prefactor_over_the_top_at_300_°C_per_s": "2.8e+12", "log10_rate_constant_per_s": {"rev-vdW-DF2": [-0.2, 2.0, 3.6], "r²SCAN+rVV10": [-1.9, 0.6, 2.4], "optB88-vdW": [0.2, 2.3, 3.8], "RPBE": [-0.1, 2.1, 3.6], "range": [2.1, 1.7, 1.4], "range_without_RPBE": [2.1, 1.7, 1.4]}}}, "in_rev-vdW-DF2": {"apart": {"SiH2Cl*": "Si to 1 Si", "Cl*": "Cl to 1 Si", "SiH2*": "Si to 1 Mo and 1 Si"}, "along_the_path": {"before": {"eV_against_the_top_on_the_structures_mesh": -0.14, "parting_Si1–Cl4_Å": 2.1, "bonded": "Si to 1 Si"}, "top": {"eV_against_the_top_on_the_structures_mesh": 0.0, "parting_Si1–Cl4_Å": 2.08, "bonded": "Si to 1 Si"}, "after": {"eV_against_the_top_on_the_structures_mesh": -0.95, "parting_Si1–Cl4_Å": 3.62, "bonded": "Si to 2 Si; Cl to 1 Si"}}, "at_the_top": {"bonds_to_the_slab_Å": {"Si1–Si(s)": [2.36]}, "own_bonds_Å": {"Si1–H2": 1.5, "Si1–H3": 1.5, "Si1–Cl4": 2.08}, "bader_charge_e": -0.05, "bader_charges_e": {"Si1": 1.97, "H2": -0.64, "H3": -0.64, "Cl4": -0.75}, "work_function_eV": {"clean": 4.58, "with_it": 4.7}, "largest_move_of_a_slab_atom_Å": 0.6, "wavenumbers_cm-1": "20i 40 91 97 273 411 491 621 733 863 2052 2119", "structure_Å": "Si1 0.00 0.00 1.86; H2 -0.77 1.23 2.27; H3 1.43 0.12 2.28; Cl4 -0.83 -1.58 2.94; Si(s) -0.38 -0.55 -0.40"}}, "run_times": ["a search for a fragment's poses with the learned potential PET-MAD (88 atoms): 205 s on 16 vCPUs (AMD EPYC).", "a search for a step's saddles with the learned potential PET-MAD (88 atoms): 1,052 s on 16 vCPUs (AMD EPYC).", "rev-vdW-DF2 search for a saddle and its ends in our DFT code, with the learned potential PET-MAD choosing the steps, 2 runs (88 atoms): 462 to 849 s each on 16 vCPUs (AMD EPYC).", "rev-vdW-DF2 relaxation of a slab in our DFT code (84 atoms): 23 s on 16 vCPUs (AMD EPYC).", "rev-vdW-DF2 single point on a slab in our DFT code, with a search for lower electronic states, 3 runs (84 to 88 atoms): 16 to 222 s each on 16 vCPUs (AMD EPYC).", "r²SCAN+rVV10 single point on a slab in our DFT code, with a search for lower electronic states, 2 runs (84 to 88 atoms): 90 to 92 s each on 16 vCPUs (AMD EPYC).", "optB88-vdW single point on a slab in our DFT code, with a search for lower electronic states, 2 runs (84 to 88 atoms): 29 to 35 s each on 16 vCPUs (AMD EPYC).", "RPBE single point on a slab in our DFT code, with a search for lower electronic states, 2 runs (84 to 88 atoms): 41 to 47 s each on 16 vCPUs (AMD EPYC).", "searches for saddles and their ends with a learned potential, and not DFT (88 atoms): 21 s on one shared H100.", "rev-vdW-DF2 force constants of an adsorbate by finite differences in our DFT code (88 atoms): 303 s on 16 vCPUs (AMD EPYC)."]}